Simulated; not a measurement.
{"title": "an adsorbed RuF₅ taking F from the terrace, and leaving as RuF₆, on Ru(10-10) with 4 F on the cell's terrace", "sort": "a metal adatom's uptake of a ligand, and its desorption", "process": "chemical etching, by neutral molecules or atoms in a vacuum, with no ions, light or solvent", "equation": "*RuF₅ + *F → RuF₆(g)", "notation": "A star marks an atom or group that is bound to the metal, and (g) one molecule in the gas. The adatom is written with every ligand that touches it, whether or not that also touches the terrace.", "surface": "Ru(10-10), with one Ru adatom as *RuF₅, and 4 further F on the terrace in each cell (4.4 per nm²). A learned potential relaxed 240 arrangements, and DFT 3 of the lowest that have just those ligands on the adatom, a further F near it and a whole terrace. The lowest that kept those ligands and the terrace in DFT is used, and another form may be lower.", "series": [{"series": "A metal's adatom takes a ligand from the terrace and desorbs (the element that it takes: F; the atoms of that element that it already has: 5; its other ligands, which are O atoms: 0; the atoms of that element on the cell's terrace: 4)", "what_changes": "the metal and its face", "here": "Ru on Ru(10-10)"}, {"series": "A metal's adatom takes a ligand from the terrace and desorbs (the metal and its face: Ru on Ru(10-10); the element that it takes: F; its other ligands, which are O atoms: 0; the atoms of that element on the cell's terrace: 4)", "what_changes": "the atoms of that element that it already has", "here": 5}, {"series": "A metal's adatom takes a ligand from the terrace and desorbs (the metal and its face: Ru on Ru(10-10); the element that it takes: F; the atoms of that element that it already has: 5; its other ligands, which are O atoms: 0)", "what_changes": "the atoms of that element on the cell's terrace", "here": 4}], "method": {"slab": "The slab was cut from the bulk crystal, with 8 atomic layers. The lowest 4 are held at the bulk's places. For this record DFT relaxed all but the 32 held atoms of the slab's 74 (Ru₆₅F₉), in a periodic cell of 10.79 by 10.07 Å at 122° (0.92 nm²) that is 25 Å high.", "dft": "Plane-wave PAW DFT, with a cutoff of 570 eV (around which the plane waves fade out), a 3×3 mesh of k-points centred on Γ, Gaussian smearing of 0.2 eV and a dipole correction. Each gas is one molecule in a box, at the same cutoff. Structures were converged on r²SCAN+rVV10's own forces, to 0.03 eV/Å unless a doubt says otherwise, by our optimiser, in which a learned potential only chooses the next point. Each energy is then a single point with a search for lower electronic states, magnetic ones included.", "search": "Paths were searched with the potential PET-MAD (PET-MAD-S 1.6, learned from r²SCAN without spin), with D3(BJ) added. From 2 choices of reacting atoms it relaxed 240 poses with the bonds half made, tried to climb from 0 of them to saddles, and drove the bonds from 78 other starts, and found 0 paths. The choices were of these sorts: with F pulled along the terrace; with F pulled off the terrace. A path, or another reaction altogether, may exist. Beside those counts, a second search from 20 new starts, with another learned potential, offered DFT no further path.", "zero_point_terms": "They are harmonic, from the vibrations of 11 atoms at and around the reacting bonds, with all the others held.", "warnings": "The optimiser's points go through the program's interface for dynamics, which can warn of a trajectory's energy whenever the search jumps to an unrelated structure. A real change of electronic state at a given structure shows against its single point, and is then listed as a doubt."}, "known_errors": ["This sort of step hasn't been checked against measurements. In a related check of 14 measured bonds of H, O, Cl and I atoms to metals, r²SCAN+rVV10 overbound by a mean 12% (28% in the four with a halogen), where RPBE erred by 5%.", "In 25 such steps whose site and path were searched again, from other seeds and harder, the barrier moved by a mean 0.09 eV (16%). It fell by 0.1 to 0.2 eV in four, and rose by 0.1 to 0.5 eV in six. ", "Energies are electronic ones, extrapolated to no smearing, with no zero-point, thermal or entropy terms and no spin–orbit coupling. They hold for this slab and coverage, and the slab's size wasn't varied for this case.", "The adatom stands for one that a step edge, an ion or earlier etching has supplied, and the cost of making it isn't included. Real metals often etch through a thicker reacted layer, or as dimers and trimers, which weren't calculated."], "doubts": ["The leaving molecule has an open shell, for which semilocal DFT without spin–orbit coupling is less sure. That bears only on the energies to the gas.", "Some of these results are doubtful; see the notes after them."], "reacting_bonds": {"mechanism_searched": "The adatom binds one more F, which may also stay bound to the terrace. The path ends at the adsorbed RuF₆, if that has a minimum, and the desorption is then given only as an energy.", "bonds_to_form": ["Ru65–F71"], "bonds_free_to_break_or_stay": ["Ru63–F71", "Ru61–F71", "Ru50–F71"]}, "outcome": "No path for this step was found, so the barrier is unknown. The search ended thus: “The search with the potential found no path.” The product is the lowest that a separate search with the potential found, relaxed by DFT.", "values": [{"quantity": "barrier", "definition": "No path was found.", "eV": null}, {"quantity": "reaction energy", "definition": "The energy of the products apart less that of the surface before the step. It's negative where the step releases energy. The surface after is the lowest of 3 relaxed forms.", "eV": {"r²SCAN+rVV10": 6.95, "rev-vdW-DF2": 6.08, "RPBE": 4.23}, "agreement": "The slab's 2 methods with dispersion agree on the sign, and span 0.87 eV, or 13% of r²SCAN+rVV10's value. RPBE, without dispersion, has the same sign as r²SCAN+rVV10.", "zero_point_term_to_add_eV": {"r²SCAN+rVV10": -0.01}}, {"quantity": "reaction energy to the lowest adsorbed product found", "definition": "The energy of the lowest adsorbed product of a separate search, to which no path was calculated, less that of the surface before the step. In it the adatom is on 1 terrace atom, and has F at 1.84 Å (clear of the terrace), F at 1.84 Å (clear of the terrace), F at 2.01 Å (on 1 terrace atom), F at 2.02 Å (on 1 terrace atom), F at 2.11 Å (on 1 terrace atom) and F at 2.13 Å (on 2 terrace atoms).", "eV": {"r²SCAN+rVV10": 2.22, "rev-vdW-DF2": 2.22, "RPBE": 1.94}, "agreement": "The slab's 2 methods with dispersion agree on the sign, and span 0.00 eV, or 0% of r²SCAN+rVV10's value. RPBE, without dispersion, has the same sign as r²SCAN+rVV10."}, {"quantity": "desorption energy from the lowest adsorbed product found", "definition": "The energy of the products apart less that of this adsorbed product. No barrier to it was searched for.", "eV": {"r²SCAN+rVV10": 4.73, "rev-vdW-DF2": 3.86, "RPBE": 2.29}, "agreement": "The slab's 2 methods with dispersion agree on the sign, and span 0.87 eV, or 18% of r²SCAN+rVV10's value. RPBE, without dispersion, has the same sign as r²SCAN+rVV10."}], "notes": ["In the surface after the step the other adsorbed F atoms are in the lowest arrangement that was relaxed for this record, so the energies to the gas include their rearranging.", "In rev-vdW-DF2 the atoms' moments differ much from r²SCAN+rVV10's in the surface before the step and the surface after the step.", "In RPBE the atoms' moments differ much from r²SCAN+rVV10's in the surface before the step and the surface after the step."], "states": {"about": "All of these are r²SCAN+rVV10's, unless a key names another method. An atom's number is its place in the cell, and a bonded neighbour is any atom within about 1.3 times the sum of the covalent radii, which at a saddle can be a mere contact. Energies count from the surface before the step, with any arriving gas far away. Atoms' moments are Hirshfeld's. Where a molecule has no bound empty level, its LUMO is a state of its box. A d band's centre is taken from 10 eV below the Fermi level to 5 eV above. The dipole is the whole cell's, and is positive where its positive end is on top.", "in_order": [{"state": "the surface before the step", "is": "a minimum", "energy_eV": 0.0, "lengths_Å": {"Ru65–F71": 4.12, "Ru63–F71": 2.36, "Ru61–F71": 2.18, "Ru50–F71": 2.13}, "bonded_neighbours_Å": {"Ru50": "F71 2.13, 10 Ru at 2.58 to 2.71", "Ru61": "F70 2.07, F71 2.18, 8 Ru at 2.61 to 2.74", "Ru63": "F69 2.05, F72 2.33, F71 2.36, 8 Ru at 2.58 to 2.78", "Ru65": "F66 1.87, F67 2.01, F68 2.02, F69 2.03, F70 2.05, Ru60 2.62, Ru62 2.63, Ru55 2.64", "F71": "Ru50 2.13, Ru61 2.18, Ru63 2.36"}, "bader_charges_e": {"Ru50": 0.23, "Ru61": 0.42, "Ru63": 0.49, "Ru65": 1.5, "F71": -0.62}, "moments_muB": {"cell": -0.74, "Ru50": 0.02, "Ru61": 0.13, "Ru63": -0.15, "Ru65": 0.01, "F71": 0.0}, "work_function_eV": 7.12, "d_band_centres_from_the_fermi_level_eV": {"Ru50": -2.03, "Ru61": -1.83, "Ru63": -1.84, "Ru65": -1.47}, "cell's_moment_by_method_muB": {"r²SCAN+rVV10": 0.7, "rev-vdW-DF2": 0.0, "RPBE": 0.0}, "dipole_e_Å": -1.13}, {"state": "the surface after the step", "is": "a minimum", "bonded_neighbours_Å": {"Ru50": "10 Ru at 2.60 to 2.71", "Ru61": "F72 2.10, 8 Ru at 2.61 to 2.79", "Ru63": "F73 2.10, 8 Ru at 2.61 to 2.79"}, "bader_charges_e": {"Ru50": -0.01, "Ru61": 0.23, "Ru63": 0.23}, "moments_muB": {"cell": 0.0, "Ru50": 0.0, "Ru61": 0.67, "Ru63": -0.67}, "work_function_eV": 5.77, "cell's_moment_by_method_muB": {"r²SCAN+rVV10": 0.0, "rev-vdW-DF2": 0.0, "RPBE": 0.0}, "dipole_e_Å": -0.44}, {"state": "the leaving gas", "is": "a molecule of RuF₆", "lengths_Å": {"Ru65–F71": 1.82}, "bonded_neighbours_Å": {"Ru65": "F71 1.82, F67 1.82, F69 1.82, F66 1.82, F68 1.82, F70 1.82", "F71": "Ru65 1.82"}, "bader_charges_e": {"Ru65": 2.71, "F71": -0.45}, "moments_muB": {"molecule": 2.0, "Ru65": 1.34, "F66": 0.11, "F67": 0.11, "F68": 0.11}, "homo_lumo_gap_eV": {"r²SCAN+rVV10": 0.34}}]}, "structures": {"about": "Positions in Å of the reacting groups and the atoms that hold them, with the vacuum along +z. The minima and saddles are r²SCAN+rVV10's. The slab is periodic in its plane, so two bonded atoms may be printed a cell apart.", "the surface before the step": "Ru50 1.34 9.50 12.99; Ru55 1.34 5.31 12.95; Ru60 0.01 3.22 13.75; Ru61 -0.03 7.40 13.80; Ru62 2.69 3.25 13.76; Ru63 2.70 7.33 13.80; Ru65 1.32 4.65 15.51; F66 1.29 4.97 17.34; F67 2.67 3.18 15.79; F68 -0.02 3.17 15.78; F69 2.67 6.17 15.50; F70 -0.05 6.18 15.46; F71 1.21 8.74 14.97", "the surface after the step": "Ru50 6.74 1.04 13.01; Ru55 6.74 -3.14 12.99; Ru60 10.82 3.19 13.73; Ru61 5.35 -1.06 13.74; Ru62 2.66 3.19 13.73; Ru63 8.14 -1.06 13.74"}, "notes_on_the_results": {"doubts": ["In r²SCAN+rVV10 this slab is slightly lower with weak magnetic moments, which are probably an artefact of the functional.", "The program warned of the electronic state or energy of the lowest adsorbed product (unconfirmed state).", "The program warned of the electronic state or energy of the surface before the step (unconfirmed state)."]}, "run_times": ["search for an adatom's site with the learned potential PET-MAD and D3(BJ), 2 runs (74 atoms): 1,010 to 1,156 s each on 16 vCPUs (AMD EPYC).", "r²SCAN+rVV10 relaxation, with the learned potential PET-MAD choosing the steps, 13 runs (67 to 74 atoms): 141 to 10,749 s each on 16 vCPUs (AMD EPYC, AMD EPYC 9755, Intel Xeon, Intel Xeon Platinum 8259CL).", "r²SCAN+rVV10 single point, with a search for lower electronic states, 13 runs (67 to 74 atoms): 2,485 to 8,413 s each on 16 vCPUs (AMD EPYC, AMD EPYC 9755, Intel Xeon, Intel Xeon 6975P-C, Intel Xeon Platinum 8259CL).", "r²SCAN+rVV10 relaxations of a molecule in the DFT code, from several shapes and spins (7 atoms): 425 s on 8 vCPUs (Intel Xeon).", "starts for a second search with the learned potential PET-MAD and D3(BJ), 3 runs (74 atoms): 265 to 502 s each on 8 vCPUs (AMD EPYC, Intel Xeon).", "searches for saddles and their ends with a learned potential, and not DFT, 3 runs (74 atoms): 17 to 35 s each on one shared H100.", "search for the step's paths with the learned potential PET-MAD and D3(BJ), 3 runs (74 atoms): 1,971 to 8,410 s each on 16 vCPUs (AMD EPYC, Intel Xeon).", "search for the lowest product with the learned potential PET-MAD and D3(BJ) (74 atoms): 1,208 s on 16 vCPUs (AMD EPYC).", "relaxations with the learned potential PET-MAD and D3(BJ) (67 atoms): 425 s on 8 vCPUs (Intel Xeon).", "r²SCAN+rVV10 relaxation of a molecule in the DFT code, with the learned potential PET-MAD choosing the steps (7 atoms): 141 s on 8 vCPUs (AMD EPYC 9755).", "r²SCAN+rVV10 single point of a molecule in the DFT code, with a search for lower electronic states (7 atoms): 118 s on 8 vCPUs (AMD EPYC 9755).", "r²SCAN+rVV10 relaxation of a molecule in the DFT code, with the learned potential PET-MAD choosing the steps (7 atoms): 105 s on 16 vCPUs (AMD EPYC).", "r²SCAN+rVV10 single point of a molecule in the DFT code, with a search for lower electronic states (7 atoms): 89 s on 16 vCPUs (Intel Xeon).", "rev-vdW-DF2 single point of a molecule in the DFT code, with a search for lower electronic states (7 atoms): 42 s on 8 vCPUs (AMD EPYC).", "RPBE single point of a molecule in the DFT code, with a search for lower electronic states (7 atoms): 62 s on 8 vCPUs (Intel Xeon).", "rev-vdW-DF2 single point, with a search for lower electronic states, 3 runs (67 to 74 atoms): 447 to 1,246 s each on 16 vCPUs (AMD EPYC 9755, Intel Xeon).", "RPBE single point, with a search for lower electronic states, 3 runs (67 to 74 atoms): 651 to 2,569 s each on 16 vCPUs (Intel Xeon, Intel Xeon Platinum 8259CL, Intel Xeon Platinum 8488C).", "r²SCAN+rVV10 force constants by finite differences in the DFT code, 2 runs (67 to 74 atoms): 4,615 to 11,062 s each on 16 vCPUs (Intel Xeon, Intel Xeon Platinum 8488C).", "r²SCAN+rVV10 force constants by finite differences in the DFT code (7 atoms): 796 s on 8 vCPUs (Intel Xeon)."]}